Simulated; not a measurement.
{"formula": "Hf4RuIr3", "space_group": "I4/mmm", "property": "orbital make-up of the electronic states", "method": {"name": "r²SCAN, with Löwdin's projections of the states", "program": "our DFT code", "known_error": "In our tests on 61 crystals, our DFT code and VASP agreed within 0.05 eV on a centre and 1 point on a share nine times in ten, but another choice of orbitals often changes a share by 10 to 60% of itself, and typically moves a centre by 0.1 eV, or by 0.3 for an early metal's d and 0.7 for a metal's p."}, "notes": ["Our DFT code projects the states on free atoms' orbitals, made orthogonal by Löwdin's method, and our own script averages over energy, so counts and shares are approximate.", "A shell's centre is the mean energy of the middle 80% of its filled states, over all its element's atoms, and its marks are the means around their 10% and 90% points. Its count includes its share of the bonds, so a formally empty shell has one too.", "Energies are from the Fermi level, and states are counted down to −12 eV, or −17 for Hf 5d. A shell may have gaps between its marks, so its centre is a mean and needn't be a level. Weight in a distant band can pull a mark far out, and the centre too.", "Densities of states are of both spins, and are converged to about 5%, except beside narrow peaks and in dips. Those at the Fermi level are averaged over about 0.1 eV, so beside a steep edge they take in its tail.", "The rest of the states lies in shells that aren't named, such as most elements' outer s, or in no orbital, as between the atoms. Most metals' empty p shells aren't projected on, so their neighbours' counts and shares take in part of that weight.", "These states are calculated without spin–orbit coupling, which would split Hf 5d and Ir 5d."], "values": {"filled_shells": {"Hf 5d": {"electrons_per_atom": 2.9, "centre_eV": -3.59, "lower_mark_eV": -5.6, "upper_mark_eV": -1.0}, "Ru 4d": {"electrons_per_atom": 7.4, "centre_eV": -2.98, "lower_mark_eV": -5.0, "upper_mark_eV": -1.6}, "Ir 5d": {"electrons_per_atom": 7.9, "centre_eV": -3.68, "lower_mark_eV": -5.2, "upper_mark_eV": -1.8}}, "states_at_the_fermi_level_per_eV_per_atom": 0.49, "mean_states_per_eV_per_atom_in_ranges_from_the_fermi_level": {"−1.5 to 0 eV": 0.37, "−0.3 to 0 eV": 0.47, "0 to 0.3 eV": 0.61, "0 to 1.5 eV": 0.9}, "shares_at_the_fermi_level_percent": {"Hf 5d": 42, "Ir 5d": 29, "Ru 4d": 12, "the rest": 16}, "states_at_the_fermi_level_per_eV_per_atom_of_its_element": {"Hf 5d": 0.42, "Ru 4d": 0.47, "Ir 5d": 0.38}}, "structure": {"cell": {"a": 4.506, "c": 13.685}, "sites": [["Hf", "8g", 0, 0.5, 0.1243], ["Ru", "2a", 0, 0, 0], ["Ir", "2b", 0, 0, 0.5], ["Ir", "4e", 0, 0, 0.2361]], "relaxed_in": "r²SCAN", "starting_structure": "a calculated one from the Alexandria database"}, "ground_state": {"method": "r²SCAN", "program": "our DFT code", "energy_above_hull_meV_per_atom": 74, "magnetic_order": "none"}, "notes_on_the_results": {"notes": ["Within 1.5 eV of the Fermi level the density of states, per eV and atom and averaged over about 0.1 eV, is highest (1.12) at +0.90 eV. Within 1.5 eV of the Fermi level it is lowest (0.20) at −1.05 eV."]}, "run_times": {"this_property": ["Our DFT code, r²SCAN single point with density of states (8 atoms, 8×8×8 k-mesh, 15×15×15 k-mesh for the density of states): 55 s on 16 vCPUs (Intel Xeon)."]}}